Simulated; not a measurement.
{"formula": "Ni4B3", "space_group": "Pnma", "property": "an error bar on a formation energy", "method": {"name": "BEEF-vdW's ensemble, starting from the crystal as relaxed in r²SCAN", "program": "VASP 6.6.1", "settings": {"compare": "elements"}, "run_in": "BEEF-vdW", "as_run": ["Energies in BEEF-vdW, by VASP. Each spread is one standard deviation over its ensemble of functionals, with the structures and densities held.", "The crystal was relaxed again in BEEF-vdW, without spin, as its ground state had no moments, and its volume grew by 4.0%."], "by_quantity": ["formation energy: BEEF-vdW, with its ensemble's spread"], "in_general": "The crystal, its elements and competing phases are relaxed in BEEF-vdW, which has an ensemble of variants (Wellendorff et al., 2012). All variants are GGAs with the same dispersion, so their spread misses shared errors. Of our 124 nonmagnetic compounds, 65% had a measured enthalpy within one spread. BEEF-vdW's formation enthalpies averaged 0.18 eV per atom too shallow for insulators, 0.12 for carbides, nitrides and borides, and about right for intermetallics. VASP gives the energies, their parts, forces and stresses, and ASE makes the ensemble's members from the parts. Our own scripts step the structures to their minima, take differences between phases, and work out the members' spread and shares."}, "notes": ["Energies in BEEF-vdW, by VASP. Each spread is one standard deviation over its ensemble of functionals, with the structures and densities held.", "It wasn't set against any competing phase."], "values": {"formation_energy_in_BEEF-vdW_in_eV_per_atom": -0.245, "spread_of_the_formation_energy_over_BEEF-vdW's_ensemble_in_eV_per_atom": 0.092}, "structure": {"cell": {"a": 11.835, "b": 2.981, "c": 6.512}, "sites": [["Ni", "4c", 0.0503, 0.25, 0.251], ["Ni", "4c", 0.1231, 0.25, 0.6694], ["Ni", "4c", 0.2995, 0.25, 0.8817], ["Ni", "4c", 0.3515, 0.25, 0.4927], ["B", "4c", 0.0253, 0.25, 0.9371], ["B", "4c", 0.2426, 0.25, 0.185], ["B", "4c", 0.4604, 0.25, 0.9782]], "relaxed_in": "r²SCAN", "starting_structure": "a measured one from the Crystallography Open Database"}, "notes_on_the_results": {"notes": ["The crystal was relaxed again in BEEF-vdW, without spin, as its ground state had no moments, and its volume grew by 4.0%.", "Formation energy: −0.245 eV per atom, with a spread of 0.092, from ferromagnetic fcc Ni (space group Fm-3m) and α-rhombohedral B (space group R-3m)."], "on_the_method": {"uncertainty_of_the_calculation": {"formation energy": "0.09 eV per atom"}}}, "run_times": {"this_calculation": ["VASP, BEEF-vdW single point, 2 runs (28 atoms): 1.8 min (24 k-points, light settings) and 7.6 min (198 k-points) on 32 vCPUs (AMD EPYC).", "The learned potential PET-OMat, finite-difference Hessian to precondition DFT's relaxation (28 atoms): 9 s on 4 vCPUs (Intel Xeon).", "VASP, BEEF-vdW relaxation (28 atoms, 96 k-points, 5 steps): 28 min on 32 vCPUs (Intel Xeon).", "VASP, BEEF-vdW single point with its error ensemble (28 atoms, 198 k-points): 6.5 min on 32 vCPUs (AMD EPYC).", "VASP, BEEF-vdW single point with its error ensemble, 2 runs: 36 s (12 atoms, 6×6×6 k-mesh) and 40 s (1 atom, 21×21×21 k-mesh, spin-polarised) on 16 vCPUs (AMD EPYC).", "Together these used 24 vCPU-hours."]}}